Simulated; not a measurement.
{"formula": "Ni6RuGa", "space_group": "Fmmm", "property": "electric field gradients and quadrupole couplings", "method": {"name": "r²SCAN", "program": "our DFT code", "known_error": "In our tests on 74 crystals, none a known magnet or with a U, 83 quadrupole couplings lay typically 10% from the measured ones, but small ones can be far off, and in four salts with nearly degenerate d orbitals Fe's Mössbauer splittings were mostly 1.6 to 3 times too large."}, "notes": ["The gradients are for atoms at rest. Vzz is the tensor's principal value of largest size. A coupling is the size of eQVzz/h, for the isotope's tabulated quadrupole moment Q (Stone, IAEA, INDC(NDS)-0833, 2021). A site's number counts its element's sites in the structure's order.", "The gradients are those of the magnetic state, whose order, uneven filling of the orbitals or slight distortion can give a site a gradient or an asymmetry that the structure's symmetry forbids. Where it makes a site's atoms differ, the largest is given. An NQR line leaves out the hyperfine field of that order, which would split it.", "The remaining notes are on the crystal's structure and ground state.", "r²SCAN can give a metal moments that are too large, or that the real one lacks, and can choose the wrong order."], "caution": "Some of these results are doubtful; see the notes after them.", "structure": {"cell": {"a": 5.036, "b": 7.127, "c": 10.1}, "sites": [["Ni", "8i", 0, 0, 0.2501], ["Ni", "16j", 0.25, 0.25, 0.1307], ["Ru", "4a", 0, 0, 0], ["Ga", "4b", 0, 0, 0.5]], "relaxed_in": "r²SCAN", "starting_structure": "a calculated one from the Alexandria database"}, "values": {"sites": {"Ni1": {"Vzz_1e21_V_per_m2": -3.39, "asymmetry": 0.21, "isotope": "61Ni", "quadrupole_coupling_size_MHz": 13.3, "highest_NQR_line_MHz": 6.68}, "Ni2": {"Vzz_1e21_V_per_m2": -1.33, "asymmetry": 0.78, "isotope": "61Ni", "quadrupole_coupling_size_MHz": 5.2, "highest_NQR_line_MHz": 2.85}, "Ru": {"Vzz_1e21_V_per_m2": 2.55, "asymmetry": 0.61, "isotope": "101Ru", "quadrupole_coupling_size_MHz": 28.3, "highest_NQR_line_MHz": 7.99}, "Ga": {"Vzz_1e21_V_per_m2": -4.99, "asymmetry": 0.45, "Vzz_axis": "along a (towards a neighbouring Ru)", "isotope": "69Ga", "quadrupole_coupling_size_MHz": 20.7, "highest_NQR_line_MHz": 10.7}}}, "ground_state": {"method": "r²SCAN", "program": "our DFT code", "energy_above_hull_meV_per_atom": 83, "magnetic_order": "ferromagnetic"}, "notes_on_the_results": {"notes": ["By Löwdin's projections, Ga's p orbital along the axis of Vzz holds 0.92 electrons, and the two across it 0.91 each on average. These counts move charge from anions to cations, so they compare only between sites with like neighbours, and to about 0.03 electron. In our tests an imbalance of under 0.2 electron followed the gradient poorly.", "The gradient at Ni1 and Ni2 is less sure than the known error says. In our repeats of gradients over 0.3 × 10²¹ V/m² that passed our other checks, our DFT code's and VASP's sizes differed by over a quarter at 17 of 48 sites of Ni and 12 of 44 of Ir, against 4% of all others.", "At Ni1, Ni2 and Ru, a coarser mesh of k-points may change the gradient by up to a quarter, or by 0.04 × 10²¹ V/m² where it is small.", "The remaining notes are on the crystal's structure and ground state.", "The ground state leaves out spin–orbit coupling, which is strong on Ru, and can change or remove the moments, and with them the order and any gap."]}, "run_times": {"this_property": ["Our DFT code, r²SCAN single point with electric field gradients, 2 runs (8 atoms, spin-polarised): 66 s (2,592 k-points) and 2.0 min (4,096 k-points) on 16 vCPUs (AMD EPYC).", "Our DFT code, r²SCAN single point (8 atoms, 1,152 k-points, spin-polarised): 46 s on 16 vCPUs (AMD EPYC).", "Together these used 62 vCPU-minutes."]}}